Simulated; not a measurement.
{"formula": "NbGe2", "space_group": "P6_222", "property": "lattice thermal conductivity", "of": {"temperature_K": 300}, "method": {"name": "the phonons' Boltzmann equation with three-phonon, four-phonon and isotope scattering but none by electrons, and wave-like tunnelling between branches, on forces from r²SCAN", "program": "The DFT code, phono3py 4.13 and FourPhonon 1.3, with our own scripts for the force constants", "known_error": "In our test on six metals, against the lattice's part in published calculations that have the electrons' scattering, three came within 15% and three were about 2 to 4 times too high, and four carbides and nitrides that we checked for their high values were 4 to 9 times too high."}, "notes": ["The conductivity is a mean over directions, for the perfect lattice as it is at 0 K, whether or not that survives to this temperature.", "The force constants were fitted to the forces in 100 randomly displaced supercells, without the long-range forces of Born charges, which need a gap.", "In r²SCAN the crystal has no gap, or one of under 0.1 eV. Heat that electrons carry, which is most of a good metal's, is left out, and so is their scattering of phonons. In our test, InAs, InSb and black phosphorus, whose calculated gaps are under 0.1 eV, came within 13% of their measured conductivities. Cu, TiC and θ-TaN came within 15% of the lattice's part in published calculations that have that scattering, but W was 4 times as high. Al was about 2 to 3.5 times as high as published even without it.", "The strongest bonds set the cubic forces' share, which says little of a loosely held atom.", "The carriers' medians are weighted by the heat that each mode carries, and that of the free path needn't be the product of the other two. These medians follow whichever modes still carry the heat, so more scattering can raise them.", "Branches are counted from the lowest at each wavevector.", "The phonons' mesh has 1,089 wavevectors, and a listed mode's share of the heat is that of all its equivalent wavevectors together. The modes nearest Γ also stand for the longer waves that the mesh misses, so their shares, and those of the lowest frequencies, depend on the mesh.", "Tunnelling between branches is in the conductivity, and is left out of the shares of the heat and of the medians. Tunnelling isn't calculated again for any figure in grains, with one isotope or without four-phonon scattering.", "The grains' walls are taken to scatter every phonon.", "The heat capacity and the diffusivity too are the vibrations' alone.", "The supercells' electrons are smeared by 0.2 eV, which weakens any anomaly that comes from the Fermi surface.", "Wavevectors q are in the reciprocal axes of the conventional cell."], "values": {"conductivity_W_per_m_K": 10, "conductivity_by_axis_W_per_m_K": {"a": 8.3, "b": 8.3, "c": 13}, "isotopically_pure_conductivity_W_per_m_K": 11, "conductivity_in_100_nm_grains_W_per_m_K": 6.4, "lattice_thermal_diffusivity_mm2_per_s": 4.1, "isochoric_heat_capacity_MJ_per_m3_K": 2.4, "heat_carriers": {"median_free_path_nm": 38, "median_speed_km_per_s": 3.1, "median_lifetime_ps": 13, "percent_of_heat_capacity_that_carries_half_the_heat": 1.4}, "frequency_below_which_heat_is_carried_cm-1": {"50%": 85, "90%": 180}, "percent_of_heat_by_frequency_cm-1": {"0 to 40": 17, "40 to 60": 17, "60 to 80": 11, "80 to 100": 14, "100 to 120": 11, "120 to 140": 6, "140 to 160": 8, "160 to 180": 6, "180 to 200": 5, "over 200": 5}, "percent_of_heat_by_branch": {"1": 20, "2": 20, "3": 27, "4": 3, "5": 2, "6": 2, "7 to 27": 25}, "modes_that_carry_the_most_heat": [{"branch": 3, "at": "q = (1/11, 0, 1/9)", "equivalent_wavevectors": 12, "frequency_cm-1": 54, "speed_km_per_s": 5.9, "lifetime_ps": 36, "percent_of_heat": 6.3}, {"branch": 3, "at": "q = (1/11, 0, 0)", "equivalent_wavevectors": 6, "frequency_cm-1": 42, "speed_km_per_s": 5.8, "lifetime_ps": 30, "percent_of_heat": 3.1}, {"branch": 1, "at": "q = (1/11, 0, 0)", "equivalent_wavevectors": 6, "frequency_cm-1": 26, "speed_km_per_s": 3.7, "lifetime_ps": 70, "percent_of_heat": 3.0}, {"branch": 3, "at": "q = (0, 0, 1/9)", "equivalent_wavevectors": 2, "frequency_cm-1": 38, "speed_km_per_s": 6.8, "lifetime_ps": 63, "percent_of_heat": 2.4}, {"branch": 2, "at": "q = (1/11, 0, 0)", "equivalent_wavevectors": 6, "frequency_cm-1": 26, "speed_km_per_s": 3.5, "lifetime_ps": 59, "percent_of_heat": 2.3}, {"branch": 1, "at": "q = (1/11, 0, 1/9)", "equivalent_wavevectors": 12, "frequency_cm-1": 33, "speed_km_per_s": 3.6, "lifetime_ps": 35, "percent_of_heat": 2.3}, {"branch": 2, "at": "q = (0, 0, 1/9)", "equivalent_wavevectors": 2, "frequency_cm-1": 20, "speed_km_per_s": 3.6, "lifetime_ps": 210, "percent_of_heat": 2.2}, {"branch": 2, "at": "q = (1/11, 0, 1/9)", "equivalent_wavevectors": 12, "frequency_cm-1": 35, "speed_km_per_s": 3.8, "lifetime_ps": 30, "percent_of_heat": 2.2}], "heat_capacity_weighted_anharmonic_linewidth_percent_of_frequency": 0.4, "cubic_forces_at_classical_thermal_displacements_percent_of_harmonic": 14, "four_phonon_percent_of_heat_carrying_phonons_scattering": 9, "tunnelling_percent_of_conductivity": 2}, "measured": ["Measured: thermal conductivity 0.31 W/(cm K), or 31 W/(m K).", "Measured: thermal conductivity 0.31 W/(cm K) (CrSi2 type, 298 K).", "Measured: thermal conductivity 0.31 W/(cm K).", "Measured: thermal conductivity 31 W/(m K)."], "structure": {"cell": {"a": 4.981, "c": 6.773}, "sites": [["Nb", "3c", 0.5, 0, 0], ["Ge", "6i", 0.1633, 0.3266, 0]], "relaxed_in": "r²SCAN", "starting_structure": "a calculated one from the Materials Project"}, "ground_state": {"method": "r²SCAN", "program": "dft", "energy_above_hull_meV_per_atom": 0, "magnetic_order": "none"}, "notes_on_the_results": {"notes": ["The conductivity would be 12% higher without four-phonon scattering, and 1% lower in the relaxation-time approximation.", "Our own correction for the longest sound waves, which phono3py's mesh samples poorly, gives 10% of the conductivity.", "A separate calculation of its harmonic spectrum, by frozen waves, found no imaginary mode at its own wavevectors."]}, "run_times": {"this_property": ["Drawing of randomly displaced supercells: 1 s on 4 vCPUs (AMD EPYC).", "r²SCAN single point, 104 runs: from 10 s (27 atoms, 36 k-points) to 1.9 min (45 atoms, 4×4×4 k-mesh) on 16 vCPUs, summing to 61 min.", "phono3py and FourPhonon, phonon Boltzmann transport with three-phonon scattering and randomly sampled four-phonon processes, after a fit of force constants to given forces (9 atoms, 1,089 three-phonon q-points): 2.2 min on 16 vCPUs (Intel Xeon).", "Together these used 17 vCPU-hours."]}}